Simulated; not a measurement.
{"formula": "NiRhGa2", "space_group": "P4/mmm", "property": "orbital make-up of the electronic states", "method": {"name": "r²SCAN, with Löwdin's projections of the states", "program": "our DFT code", "known_error": "In our tests on 61 crystals, our DFT code and VASP agreed within 0.05 eV on a centre and 1 point on a share nine times in ten, but another choice of orbitals often changes a share by 10 to 60% of itself, and typically moves a centre by 0.1 eV, or by 0.3 for an early metal's d and 0.7 for a metal's p."}, "notes": ["Our DFT code projects the states on free atoms' orbitals, made orthogonal by Löwdin's method, and our own script averages over energy, so counts and shares are approximate.", "A shell's centre is the mean energy of the middle 80% of its filled states, over all its element's atoms, and its marks are the means around their 10% and 90% points. Its count includes its share of the bonds, so a formally empty shell has one too.", "Energies are from the Fermi level, and states are counted down to −12 eV, or −17 for Ga 4s and Ga 4p. A shell may have gaps between its marks, so its centre is a mean and needn't be a level. Weight in a distant band can pull a mark far out, and the centre too.", "Densities of states are of both spins, and are converged to about 5%, except beside narrow peaks and in dips. Those at the Fermi level are averaged over about 0.1 eV, so beside a steep edge they take in its tail.", "The rest of the states lies in shells that aren't named, such as most elements' outer s, or in no orbital, as between the atoms. Most metals' empty p shells aren't projected on, so their neighbours' counts and shares take in part of that weight."], "values": {"filled_shells": {"Ni 3d": {"electrons_per_atom": 8.9, "centre_eV": -2.22, "lower_mark_eV": -3.9, "upper_mark_eV": -1.4}, "Rh 4d": {"electrons_per_atom": 8.4, "centre_eV": -3.26, "lower_mark_eV": -5.7, "upper_mark_eV": -1.3}, "Ga 4s": {"electrons_per_atom": 1.0, "centre_eV": -8.16, "lower_mark_eV": -10.8, "upper_mark_eV": -4.5}, "Ga 4p": {"electrons_per_atom": 2.2, "centre_eV": -4.89, "lower_mark_eV": -9.3, "upper_mark_eV": -1.4}}, "states_at_the_fermi_level_per_eV_per_atom": 0.35, "mean_states_per_eV_per_atom_in_ranges_from_the_fermi_level": {"−1.5 to 0 eV": 0.43, "−0.3 to 0 eV": 0.33, "0 to 0.3 eV": 0.53, "0 to 1.5 eV": 0.38}, "shares_at_the_fermi_level_percent": {"Rh 4d": 32, "Ga 4p": 29, "Ni 3d": 29, "Ga 4s": 4, "the rest": 6}, "states_at_the_fermi_level_per_eV_per_atom_of_its_element": {"Ni 3d": 0.4, "Rh 4d": 0.44, "Ga 4s": 0.028, "Ga 4p": 0.2}}, "structure": {"cell": {"a": 3.921, "c": 3.347}, "sites": [["Ni", "1a", 0, 0, 0], ["Rh", "1c", 0.5, 0.5, 0], ["Ga", "2e", 0, 0.5, 0.5]], "relaxed_in": "r²SCAN", "starting_structure": "a calculated one from the Alexandria database"}, "ground_state": {"method": "r²SCAN", "program": "our DFT code", "energy_above_hull_meV_per_atom": 66, "magnetic_order": "none"}, "notes_on_the_results": {"notes": ["Within 1.5 eV of the Fermi level the density of states, per eV and atom and averaged over about 0.1 eV, is highest (1.18) at the lower end of that range. Within 1.5 eV of the Fermi level it is lowest (0.24) at +1.40 eV."]}, "run_times": {"this_property": ["Our DFT code, r²SCAN single point with density of states (4 atoms, 891 k-points, 5,780-point k-mesh for the density of states): 36 s on 4 vCPUs (Intel Xeon)."]}}